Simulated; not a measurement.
{"formula": "C15H17BrO3S", "space_group": "P-1", "property": "electric field gradients and quadrupole couplings", "method": {"name": "r²SCAN+rVV10", "program": "dft", "known_error": "In our tests on 74 crystals, 83 quadrupole couplings of various elements lay typically 10% from the measured ones, and within 25% four times in five, though small ones can be far off."}, "notes": ["The gradients are for atoms at rest. Vzz is the tensor's principal value of largest size. A coupling is the size of eQVzz/h, for the isotope's tabulated quadrupole moment Q (Stone, IAEA, INDC(NDS)-0833, 2021). A site's number counts its element's sites in the structure's order.", "Our tests had no ²H. Where water or a CH₃, NH₃ or NH₄ group turns, a measured coupling is an average, and can be far smaller.", "The remaining notes are on the crystal's structure and ground state.", "In a crystal of molecules, the gap in r²SCAN+rVV10 was typically 35 to 45% narrower than by G₀W₀ in our tests."], "caution": "Some of these results are doubtful; see the notes after them.", "values": {"sites": {"C1": {"Vzz_1e21_V_per_m2": 0.59, "asymmetry": 0.66}, "C2": {"Vzz_1e21_V_per_m2": 1.95, "asymmetry": 0.66}, "C3": {"Vzz_1e21_V_per_m2": 0.97, "asymmetry": 0.62}, "C4": {"Vzz_1e21_V_per_m2": 1.24, "asymmetry": 0.02}, "C5": {"Vzz_1e21_V_per_m2": -3.24, "asymmetry": 0.83}, "C6": {"Vzz_1e21_V_per_m2": 2.03, "asymmetry": 0.21}, "C7": {"Vzz_1e21_V_per_m2": -3.86, "asymmetry": 0.16}, "C8": {"Vzz_1e21_V_per_m2": -3.41, "asymmetry": 0.8}, "C9": {"Vzz_1e21_V_per_m2": 2.18, "asymmetry": 0.39}, "C10": {"Vzz_1e21_V_per_m2": 1.31, "asymmetry": 0.32}, "C11": {"Vzz_1e21_V_per_m2": -0.36, "asymmetry": 0.53}, "C12": {"Vzz_1e21_V_per_m2": 2.45, "asymmetry": 0.19}, "C13": {"Vzz_1e21_V_per_m2": 1.95, "asymmetry": 0.06}, "C14": {"Vzz_1e21_V_per_m2": 0.58, "asymmetry": 0.87}, "C15": {"Vzz_1e21_V_per_m2": 1.02, "asymmetry": 0.6}, "H1": {"Vzz_1e21_V_per_m2": 2.74, "asymmetry": 0.01, "isotope": "2H", "quadrupole_coupling_size_MHz": 0.189, "highest_NQR_line_MHz": 0.143}, "H2": {"Vzz_1e21_V_per_m2": 2.8, "asymmetry": 0.03, "isotope": "2H", "quadrupole_coupling_size_MHz": 0.193, "highest_NQR_line_MHz": 0.146}, "H3": {"Vzz_1e21_V_per_m2": 2.67, "asymmetry": 0.03, "isotope": "2H", "quadrupole_coupling_size_MHz": 0.185, "highest_NQR_line_MHz": 0.14}, "H4": {"Vzz_1e21_V_per_m2": 2.73, "asymmetry": 0.03, "isotope": "2H", "quadrupole_coupling_size_MHz": 0.189, "highest_NQR_line_MHz": 0.143}, "H5": {"Vzz_1e21_V_per_m2": 2.74, "asymmetry": 0.02, "isotope": "2H", "quadrupole_coupling_size_MHz": 0.189, "highest_NQR_line_MHz": 0.143}, "H6": {"Vzz_1e21_V_per_m2": 2.93, "asymmetry": 0.08, "isotope": "2H", "quadrupole_coupling_size_MHz": 0.202, "highest_NQR_line_MHz": 0.156}, "H7": {"Vzz_1e21_V_per_m2": 2.63, "asymmetry": 0.04, "isotope": "2H", "quadrupole_coupling_size_MHz": 0.182, "highest_NQR_line_MHz": 0.138}, "H8": {"Vzz_1e21_V_per_m2": 2.76, "asymmetry": 0.02, "isotope": "2H", "quadrupole_coupling_size_MHz": 0.191, "highest_NQR_line_MHz": 0.144}, "H9": {"Vzz_1e21_V_per_m2": 2.76, "asymmetry": 0.03, "isotope": "2H", "quadrupole_coupling_size_MHz": 0.191, "highest_NQR_line_MHz": 0.144}, "H10": {"Vzz_1e21_V_per_m2": 2.7, "asymmetry": 0.0, "isotope": "2H", "quadrupole_coupling_size_MHz": 0.187, "highest_NQR_line_MHz": 0.14}, "H11": {"Vzz_1e21_V_per_m2": 2.72, "asymmetry": 0.02, "isotope": "2H", "quadrupole_coupling_size_MHz": 0.188, "highest_NQR_line_MHz": 0.142}, "H12": {"Vzz_1e21_V_per_m2": 2.86, "asymmetry": 0.07, "isotope": "2H", "quadrupole_coupling_size_MHz": 0.198, "highest_NQR_line_MHz": 0.152}, "H13": {"Vzz_1e21_V_per_m2": 2.72, "asymmetry": 0.01, "isotope": "2H", "quadrupole_coupling_size_MHz": 0.188, "highest_NQR_line_MHz": 0.142}, "H14": {"Vzz_1e21_V_per_m2": 2.84, "asymmetry": 0.07, "isotope": "2H", "quadrupole_coupling_size_MHz": 0.196, "highest_NQR_line_MHz": 0.15}, "H15": {"Vzz_1e21_V_per_m2": 2.76, "asymmetry": 0.02, "isotope": "2H", "quadrupole_coupling_size_MHz": 0.191, "highest_NQR_line_MHz": 0.144}, "H16": {"Vzz_1e21_V_per_m2": 2.78, "asymmetry": 0.02, "isotope": "2H", "quadrupole_coupling_size_MHz": 0.192, "highest_NQR_line_MHz": 0.145}, "H17": {"Vzz_1e21_V_per_m2": 2.69, "asymmetry": 0.02, "isotope": "2H", "quadrupole_coupling_size_MHz": 0.186, "highest_NQR_line_MHz": 0.141}, "O1": {"Vzz_1e21_V_per_m2": 14.2, "asymmetry": 0.29, "isotope": "17O", "quadrupole_coupling_size_MHz": 8.79, "highest_NQR_line_MHz": 2.59}, "O2": {"Vzz_1e21_V_per_m2": 11.9, "asymmetry": 0.14, "isotope": "17O", "quadrupole_coupling_size_MHz": 7.39, "highest_NQR_line_MHz": 2.21}, "O3": {"Vzz_1e21_V_per_m2": 12.0, "asymmetry": 0.19, "isotope": "17O", "quadrupole_coupling_size_MHz": 7.43, "highest_NQR_line_MHz": 2.21}, "S": {"Vzz_1e21_V_per_m2": -2.75, "asymmetry": 0.5, "isotope": "33S", "quadrupole_coupling_size_MHz": 4.62, "highest_NQR_line_MHz": 2.4}, "Br": {"Vzz_1e21_V_per_m2": 73.4, "asymmetry": 0.06, "Vzz_axis": "towards a neighbouring C", "isotope": "79Br", "quadrupole_coupling_size_MHz": 548, "highest_NQR_line_MHz": 274}}}, "structure": {"cell": {"a": 6.221, "b": 8.067, "c": 14.271, "alpha": 98.03, "beta": 97.26, "gamma": 95.71}, "sites": [["C", "2i", 0.0092, 0.2018, 0.4073], ["C", "2i", 0.052, 0.7351, 0.0972], ["C", "2i", 0.0485, 0.0194, 0.3764], ["C", "2i", 0.0741, 0.7136, 0.1964], ["C", "2i", 0.0941, 0.803, 0.9442], ["C", "2i", 0.1099, 0.2839, 0.0951], ["C", "2i", 0.1109, 0.3831, 0.791], ["C", "2i", 0.1512, 0.3527, 0.943], ["C", "2i", 0.1805, 0.8151, 0.0395], ["C", "2i", 0.1873, 0.45, 0.7088], ["C", "2i", 0.2162, 0.3094, 0.4594], ["C", "2i", 0.2377, 0.3649, 0.0379], ["C", "2i", 0.2347, 0.0155, 0.3165], ["C", "2i", 0.3999, 0.3034, 0.3983], ["C", "2i", 0.4437, 0.122, 0.3685], ["H", "2i", 0.0494, 0.7454, 0.6565], ["H", "2i", 0.0564, 0.4318, 0.6488], ["H", "2i", 0.1005, 0.0539, 0.6639], ["H", "2i", 0.0944, 0.9603, 0.4393], ["H", "2i", 0.1203, 0.7947, 0.5475], ["H", "2i", 0.1681, 0.2904, 0.1704], ["H", "2i", 0.186, 0.0581, 0.2479], ["H", "2i", 0.1835, 0.4398, 0.4784], ["H", "2i", 0.2453, 0.5841, 0.7295], ["H", "2i", 0.2688, 0.2633, 0.5263], ["H", "2i", 0.3251, 0.3868, 0.6879], ["H", "2i", 0.3399, 0.8823, 0.0674], ["H", "2i", 0.3561, 0.3618, 0.3346], ["H", "2i", 0.3952, 0.4346, 0.0672], ["H", "2i", 0.4289, 0.8825, 0.6775], ["H", "2i", 0.4507, 0.623, 0.5627], ["H", "2i", 0.5017, 0.0687, 0.4323], ["O", "2i", 0.2477, 0.4247, 0.875], ["O", "2i", 0.3011, 0.7165, 0.364], ["O", "2i", 0.4841, 0.815, 0.233], ["S", "2i", 0.2935, 0.804, 0.2818], ["Br", "2i", 0.2625, 0.913, 0.8631]], "relaxed_in": "r²SCAN+rVV10", "starting_structure": "a measured one from the Crystallography Open Database"}, "ground_state": {"method": "r²SCAN+rVV10", "program": "dft", "energy_above_hull_meV_per_atom": 179, "magnetic_order": "none"}, "notes_on_the_results": {"notes": ["By Löwdin's projections, Br's p orbital along the axis of Vzz holds 1.20 electrons, and the two across it 1.94 each on average. These counts move charge from anions to cations, so they compare only between sites with like neighbours, and to about 0.03 electron. In our tests such counts followed large changes of a gradient, but not always those of about 10%.", "Where the asymmetry is near 1, Vzz's sign and axis say little."]}, "run_times": {"this_property": ["r²SCAN+rVV10 single point with electric field gradients (74 atoms, 60 k-points): 27 s on 16 vCPUs (AMD EPYC).", "r²SCAN+rVV10 single point (74 atoms, 60 k-points): 45 s on 16 vCPUs (AMD EPYC).", "Together these used 19 vCPU-minutes."]}}